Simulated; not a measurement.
{"formula": "CaAuSb", "space_group": "P6_3/mmc", "property": "electric field gradients and quadrupole couplings", "method": {"name": "r²SCAN", "program": "dft", "known_error": "These runs use's own PAW data, which differ from the ground state's."}, "notes": ["The gradients are for atoms at rest. Vzz is the tensor's principal value of largest size. A coupling is the size of eQVzz/h, for the isotope's tabulated quadrupole moment Q (Stone, IAEA, INDC(NDS)-0833, 2021).", "Spin–orbit coupling is left out, which can move the gradients at and beside Au and Sb. In our tests it moved some heavy elements' by next to nothing, and Bi's in Bi₂Se₃ by over half.", "The remaining notes are on the crystal's structure and ground state.", "A real form can lie above another if it is made at high pressure or temperature. DFT can also misrank two forms, as r²SCAN puts rutile above anatase, and hcp Co above bcc."], "caution": "Some of these results are doubtful; see the notes after them.", "values": {"sites": {"Ca": {"Vzz_1e21_V_per_m2": 0.25, "asymmetry": 0.0, "isotope": "43Ca", "quadrupole_coupling_size_MHz": 0.248, "highest_NQR_line_MHz": 0.053}, "Au": {"Vzz_1e21_V_per_m2": 35.3, "asymmetry": 0.0, "Vzz_axis": "along c", "isotope": "197Au", "quadrupole_coupling_size_MHz": 467, "highest_NQR_line_MHz": 234}, "Sb": {"Vzz_1e21_V_per_m2": -21.4, "asymmetry": 0.0, "isotope": "121Sb", "quadrupole_coupling_size_MHz": 281, "highest_NQR_line_MHz": 84.4}}}, "structure": {"cell": {"a": 4.651, "c": 8.211}, "sites": [["Ca", "2a", 0, 0, 0], ["Au", "2c", "1/3", "2/3", 0.25], ["Sb", "2d", "1/3", "2/3", 0.75]], "relaxed_in": "r²SCAN", "starting_structure": "a measured one from the Crystallography Open Database"}, "ground_state": {"method": "r²SCAN", "program": "dft", "energy_above_hull_meV_per_atom": 6, "magnetic_order": "none"}, "notes_on_the_results": {"notes": ["By Löwdin's projections in the DFT code, Au's d orbitals hold 9.70 electrons, and dxy + dx²−y² − (dxz + dyz)/2 − dz² is −0.07, with z along the axis of Vzz. These counts move charge from anions to cations, so they compare only between sites with like neighbours, and to about 0.03 electron. A positive imbalance makes Vzz more positive, but uneven p orbitals, which aren't counted, often outweigh it.", "The gradient at Au is less sure than the known error says. Those of linear gold(I) were 11 to 38% too small, and those of square-planar gold(III) up to 1.9 mm/s off, most of all where the measured one is near zero.", "At Ca and Sb, a coarser mesh of k-points may change the gradient by up to a quarter, or by 0.04 × 10²¹ V/m² where it is small.", "The remaining notes are on the crystal's structure and ground state.", "Its volume ends 7% larger than in the measured structure from which it began, which is beyond the usual error.", "The crystal lies 6 meV per atom above another structure of this formula, one from OQMD in space group P6_3mc."]}, "run_times": {"this_property": ["r²SCAN single point with electric field gradients (6 atoms, 3,000 k-points): 43 s on 4 vCPUs (Intel Xeon).", "r²SCAN single point with electric field gradients on a coarser k-mesh as a check (6 atoms, 1,568 k-points): 36 s on 4 vCPUs (Intel Xeon).", "r²SCAN single point (6 atoms, 726 k-points): 9 s on 4 vCPUs (AMD EPYC).", "Together these used 5.9 vCPU-minutes."]}}